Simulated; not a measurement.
{"step": "IrF6* + Al* → IrF5* + AlF*", "face": "Ir(111)", "about": "Part of a network of reactions for the thermal atomic layer deposition of Ir on itself. The slab was cut from the crystal at rev-vdW-DF2's lattice (a = 3.859 Å), and is 11.1 Å thick, with its lowest 67% of atoms held. In rev-vdW-DF2's tests of this slab with Cl, CO and an adatom, a finer k-mesh than the energies' moved an energy of adsorption by up to 0.02 eV (1.0%), a wider cell (where the site was the same) by 0.05 eV (2.3%), and more held layers by 0.06 eV (2.9%), where the percentages are of those energies' mean size.", "method": "Plane-wave PAW DFT in our DFT code. rev-vdW-DF2 made the structures and vibrations, from starts that learned potentials proposed, and r²SCAN+rVV10, optB88-vdW and RPBE are single points on those structures. optB88-vdW is close kin to rev-vdW-DF2, so their agreement shows little, and RPBE has no dispersion, so it binds large fragments too weakly. A star marks what is adsorbed. Each fragment is alone in its cell on a clean face, where a film that grows is crowded and rough. Energies are electronic, with no zero-point energy unless they say so. The slab is Ir96, with its lowest 64 atoms held, in a cell of 1.03 nm² by 27.5 Å, with a dipole correction. Its k-mesh is 2×2 shifted for structures and 3×3 shifted for energies, which are extrapolated from a Gaussian smearing of 0.2 eV. Each energy had a search for lower electronic states. rev-vdW-DF2's also tested for a magnet, and the other methods have spin only where it found one. Wavenumbers are with the slab held still, so by the reduced mass the stretch of a bond to one of its atoms is too low, by up to about half where that atom is much the lighter. Reactants and products are each at their lowest found, and apart, from runs that aren't among those timed here. For a metal complex that any cycle doses, a whole silane, H2, O2, O3 and N2O, that is only among the forms in which it lands from the gas. Atoms count as bonded within 1.22 times the sum of their covalent radii plus 0.1 Å, and hollows of different stacking aren't told apart.", "search": "The learned potential PET-MAD began 18 scans and 40 guesses with the bonds half made, and refined the lowest, which it also tried at 24 other places. Another learned potential climbed from 32 copies of the lowest tops. DFT tried 2 of the lowest paths, and a lower one may exist. Moves between sites and conformers are taken to be faster than the step. One calculator jumped between all these structures, which is the likely cause of any warning on its trajectory's energy.", "known_errors": ["Against 15 barriers of small molecules on Ru, Rh, Ir and NiAl, derived from measurements (three are those of functionals that match molecular beams, one of them RPBE), the mean absolute error was 0.41 eV (46% of the mean size) in rev-vdW-DF2, 0.50 (55%) in r²SCAN+rVV10, 0.35 (39%) in optB88-vdW and 0.16 (18%) in RPBE. On average rev-vdW-DF2 put the 7 from the gas 0.56 eV (77%) too low, the 5 splittings on the surface 0.29 eV (31%) too low and the 3 recombinations 0.28 eV (22%) too high. In rev-vdW-DF2, 29 differences between them of over 0.2 eV (0.87 on average) were 58% off, and 86% had the right sign. So rev-vdW-DF2 missed our pass mark (0.2 eV and 25%, with differences under 50% off and 85% right in sign). RPBE met it. Trends between faces are barely tested. No measured case had a halogen, a precursor or a large ligand, or was on Mo or a silicide.", "In all 26 whole reactions that were checked against tabulated enthalpies (of metal halides, carbonyls and RuO₄), all four methods put the way from the gaseous precursor to the film too far uphill, by a mean 1.6 to 1.9 eV a molecule (47% to 57% of the mean size). Their spread doesn't show this error, and how it's shared among the steps is unknown.", "A random 162 steps were searched again on PET-MAD alone, about three times as hard and from another seed. In rev-vdW-DF2 its top was over 0.1 eV lower (about 14% of a typical barrier) in 24, and that much higher in 11. Only 10 of the lower ones were converged saddles that lead to the products, and those were at most 0.5 eV lower.", "As a test of the program alone, VASP made r²SCAN+rVV10 single points on the same structures for 1099 steps of smaller fragments without spin. Its barriers differed from our DFT code's by a mean 0.004 eV (0.6% of their mean size), and by at most 0.03."], "outcome": "The top is a saddle that was converged on DFT's forces, with a negative curvature along its mode. DFT relaxations from its two sides gave the structures before and after it. Those could stop at 0.05 eV/Å, so either may be a shelf and no true minimum.", "top_above_the_reactants_eV": {"r²SCAN+rVV10": 0.13, "optB88-vdW": 0.05, "RPBE": 0.4}, "reaction_energy_eV": {"rev-vdW-DF2": -3.07, "r²SCAN+rVV10": -3.24, "optB88-vdW": -3.03, "RPBE": -2.83, "range": "0.41 eV, 13% of their mean size (0.21 eV without RPBE)", "signs": "agree"}, "rates": {"about": "By transition-state theory, at kT/h over the highest in free energy of the top and the two sides, with no tunnelling, diffusion or count of equivalent paths. Where two fragments meet, a constant is per site, and is to be multiplied by both coverages. The adsorbate's atoms vibrate harmonically on a rigid slab, with imaginary modes and those under 50 cm⁻¹ raised to that, which understates the entropy of what is loosely bound.", "°C": [200, 300, 400], "forward": {"rev-vdW-DF2_zero_point_change_to_the_top_eV": -0.02, "rev-vdW-DF2_prefactor_over_the_top_at_300_°C_per_s": "2.8e+12", "log10_rate_constant_per_s": {"rev-vdW-DF2": [11.9, 12.0, 12.1], "r²SCAN+rVV10": [11.3, 11.5, 11.7], "optB88-vdW": [12.1, 12.2, 12.2], "RPBE": [8.4, 9.1, 9.6], "range": [3.7, 3.1, 2.6], "range_without_RPBE": [0.8, 0.7, 0.5]}}, "backward": {"rev-vdW-DF2_zero_point_change_to_the_top_eV": -0.01, "rev-vdW-DF2_prefactor_over_the_top_at_300_°C_per_s": "1.0e+12", "log10_rate_constant_per_s": {"rev-vdW-DF2": [-21.3, -15.5, -11.4], "r²SCAN+rVV10": [-23.8, -17.6, -13.2], "optB88-vdW": [-20.7, -15.0, -11.0], "RPBE": [-22.3, -16.3, -12.1], "range": [3.1, 2.6, 2.2], "range_without_RPBE": [3.1, 2.6, 2.2]}}}, "in_rev-vdW-DF2": {"apart": {"IrF6*": "F to 1 Ir (×3)", "Al*": "Al to 3 Ir", "AlF*": "Al to 3 Ir", "IrF5*": "Ir to 2 Ir; F to 1 Ir (×4)"}, "along_the_path": {"before": {"eV_against_the_top_on_the_structures_mesh": -0.08, "parting_Ir1–F3_Å": 2.19, "forming_F3–Al8_Å": 3.69, "bonded": "Ir to 1 Ir; F to 1 Ir (×3); Al to 3 Ir"}, "top": {"eV_against_the_top_on_the_structures_mesh": 0.0, "parting_Ir1–F3_Å": 2.57, "forming_F3–Al8_Å": 3.43, "bonded": "Ir to 1 Ir; F to 1 Ir (×3); Al to 3 Ir"}, "after": {"eV_against_the_top_on_the_structures_mesh": -3.97, "parting_Ir1–F3_Å": 4.67, "forming_F3–Al8_Å": 1.66, "bonded": "Ir to 1 Ir; F to 1 Ir (×2); Al to 3 Ir"}}, "at_the_top": {"bonds_to_the_slab_Å": {"Ir1–Ir(s)": [2.56], "F3–Ir(s)": [2.0], "F4–Ir(s)": [2.1], "F5–Ir(s)": [2.1], "Al8–Ir(s)": [2.47, 2.48, 2.5]}, "own_bonds_Å": {"Ir1–F2": 1.89, "Ir1–F4": 2.16, "Ir1–F5": 2.16, "Ir1–F6": 1.89, "Ir1–F7": 1.89}, "bader_charge_e": -0.06, "bader_charges_e": {"Ir1": 1.74, "F2": -0.5, "F3": -0.58, "F4": -0.58, "F5": -0.58, "F6": -0.5, "F7": -0.48, "Al8": 1.41}, "work_function_eV": {"clean": 5.75, "with_it": 6.57}, "d_band_centre_of_the_bonded_atoms_when_clean_eV": -2.13, "largest_move_of_a_slab_atom_Å": 0.07, "wavenumbers_cm-1": "117i 57 59 87 98 117 119 139 162 180 180 210 216 237 264 294 299 304 405 410 465 589 603 618", "structure_Å": "Ir1 0.00 0.00 2.60; F2 0.93 -1.40 3.46; F3 2.50 -0.02 2.00; F4 -1.06 1.80 2.05; F5 -1.10 -1.77 2.04; F6 0.94 1.38 3.47; F7 -1.54 0.01 3.71; Al8 5.55 1.54 1.93; Ir(s) 0.13 -0.01 0.05; Ir(s) 2.84 -0.01 0.03; Ir(s) -1.23 2.34 0.03; Ir(s) -1.23 -2.36 0.03; Ir(s) 5.60 -0.05 0.04; Ir(s) 4.19 2.40 0.04; Ir(s) 6.96 2.38 0.04"}}, "notes": ["IrF6* is taken as it lands from the gas, with no full bond from its Ir to the slab. A form with one may be much lower, and may be the one in which it lands on another face."], "run_times": ["a search for a fragment's poses with the learned potential PET-MAD (103 atoms): 430 s on 16 vCPUs (AMD EPYC).", "a search for a step's saddles with the learned potential PET-MAD (104 atoms): 1,178 s on 16 vCPUs (AMD EPYC).", "rev-vdW-DF2 search for a saddle and its ends in our DFT code, with the learned potential PET-MAD choosing the steps (104 atoms): 1,293 s on 16 vCPUs (AMD EPYC).", "rev-vdW-DF2 relaxation of a slab in our DFT code (96 atoms): 58 s on 16 vCPUs (AMD EPYC).", "rev-vdW-DF2 single point on a slab in our DFT code, with a search for lower electronic states, 3 runs (96 to 104 atoms): 30 to 805 s each on 16 vCPUs (AMD EPYC).", "r²SCAN+rVV10 single point on a slab in our DFT code, with a search for lower electronic states, 2 runs (96 to 104 atoms): 206 to 415 s each on 16 vCPUs (AMD EPYC, Intel Xeon).", "optB88-vdW single point on a slab in our DFT code, with a search for lower electronic states, 2 runs (96 to 104 atoms): 52 to 84 s each on 16 vCPUs (AMD EPYC).", "RPBE single point on a slab in our DFT code, with a search for lower electronic states, 2 runs (96 to 104 atoms): 39 to 190 s each on 16 vCPUs (AMD EPYC, Intel Xeon).", "searches for saddles and their ends with a learned potential, and not DFT (104 atoms): 25 s on one shared H100.", "rev-vdW-DF2 force constants of an adsorbate by finite differences in our DFT code, 2 runs (104 atoms): 628 to 1,517 s each on 16 vCPUs (AMD EPYC)."]}